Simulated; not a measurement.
{"formula": "ZnNiOS", "space_group": "P6_3mc", "property": "band gap", "method": {"name": "HSE06, without phonons or spin–orbit coupling", "program": "dft", "known_error": "In our tests on 44 magnetic insulators of 3d metals, HSE06 missed the measured gap, mostly an edge of absorption, by 0.7 eV on average, and was usually too wide."}, "notes": ["Whether the gap is direct is judged in the zone of the magnetic cell, which is 4 times as large as the crystal's primitive cell and folds its bands.", "Excitations within a partly filled d shell can absorb light far below this gap.", "The remaining notes are on the crystal's structure and ground state.", "A non-collinear magnetic order, of which none was calculated, may be lower.", "r²SCAN can choose the wrong magnetic order, or give one to a crystal that really has none."], "caution": "The crystal's structure or ground state is in some doubt; see the notes after the results.", "values": {"band_gap_eV": 2.82, "gap_type": "direct", "least_direct_gap_eV": 2.82}, "structure": {"cell": {"a": 3.377, "c": 11.082}, "sites": [["Zn", "2a", 0, 0, 0], ["Ni", "2b", "1/3", "2/3", 0.241], ["O", "2a", 0, 0, 0.1679], ["S", "2b", "1/3", "2/3", 0.8838]], "relaxed_in": "r²SCAN", "starting_structure": "a calculated one from the Open Quantum Materials Database"}, "ground_state": {"method": "r²SCAN", "program": "dft", "energy_above_hull_meV_per_atom": 264, "band_gap_eV": 1.56, "magnetic_order": "antiferromagnetic"}, "notes_on_the_results": {"notes": ["The remaining notes are on the crystal's structure and ground state.", "In its magnetic order, a distortion strains the crystal by up to 0.2% and shifts atoms by up to 0.01 Å, which is averaged out in the structure that is given."]}, "run_times": {"this_property": ["HSE06 single point with band energies (32 atoms, 18 k-points, bands at 9 k-points, spin-polarised): 3.3 min on 16 vCPUs (AMD EPYC)."]}}